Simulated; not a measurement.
{"material": "amorphous SiO₂/largely crystalline HfO₂ with an oxide layer of 75% In and 25% Ge", "family": "dipole layers between amorphous silica and largely crystalline hafnia", "design": {"dopant": "Ge", "codopant": "In", "share": 75}, "added_cations_1e14_per_cm2": {"Ge": 1.81, "In": 5.44}, "method": "Learned potentials made this structure. NEP89 quenched the two films, and PET-MAD relaxed them, and then, with every mass set to 25 u, melted the middle of the stack at 5000 K, held it at 3200 K for 4.5 ps, cooled it to 1400 K in 9 ps and then to 100 K, and relaxed it. r²SCAN at 500 eV (PAW, Γ point, dipole correction) then relaxed it for up to 12 steps, towards 0.12 eV/Å. Atoms tagged 0 stayed where the potentials put them, and those tagged 2 moved as one body. The undoped stacks' and crystalline oxides' values were calculated beforehand in the DFT code, with the same PAW files. A threshold shift is the vacuum step of a blank, which is the same stack with a layer of HfO₂, less this stack's.", "check_against_measurements": "This method missed its check: for six elements, differences between mean shifts were 0.32 V off, where 0.25 was allowed and predicting no change gives 0.44. That supports a large change's direction, and not its size. The other quantities are unchecked. No measured shift was compared for Ge. No measured shift was compared for In.", "limits": "There is no silicon channel, gate metal or fixed charge, and the layer was put at the interface by hand. The potentials have no explicit long-range electrostatics. PET-MAD's energies favour large dipoles more than r²SCAN's do, so it probably exaggerates differences between layers. The slab's free faces can set its gap. The melt's height is fixed by an assumed volume for each oxide, which the added thickness mostly repeats.", "note": "This is one small glass. Its step scatters from glass to glass by 0.6 to 1.2 V, depending on the layer, so only the mean of many is a prediction. A state's shares are as the DFT code divides it among the atoms, and another division would give other shares.", "zero_of_the_shifts": "The blank only adds HfO₂ to HfO₂, which should shift nothing, yet its vacuum step lies 0.26 ± 0.05 V from that of the stack with no layer, for an unknown cause. So the zero of these shifts is unsure by about that much, and those from the blank were mostly more negative than the measured ones. This layer's mean shift is negative from the blank and positive from the stack with no layer, so the calculation doesn't show which way it moves a threshold.", "threshold_shift_of_all_cells_V": {"mean": -0.143, "standard_error": 0.076, "cells": 127, "mean_from_the_stack_with_no_layer": 0.118}, "r2SCAN": {"vacuum_step_hafnia_less_silica_eV": -1.235, "slab_gap_eV": 2.816, "highest_filled_state_shares": {"O": 0.95, "Si": 0.0, "Hf": 0.05, "In": 0.0, "Ge": 0.0}, "lowest_empty_state_shares": {"O": 0.53, "Si": 0.01, "Hf": 0.07, "In": 0.34, "Ge": 0.05}, "threshold_shift_V": 0.181, "largest_force_left_eV_per_angstrom": 0.107, "dopants": {"Ge": {"effective_coordination_number": 4.43, "oxygen_bond_angstrom": 1.806, "share_of_its_oxygens_on_Si": 0.11, "share_of_its_oxygens_on_Hf": 0.78}, "In": {"effective_coordination_number": 4.74, "oxygen_bond_angstrom": 2.154, "share_of_its_oxygens_on_Si": 0.09, "share_of_its_oxygens_on_Hf": 0.86}}, "Si_O_Si_bridges": 46, "oxygens_on_one_Si": 4, "O_O_bonds": 0}, "structure_from_the_learned_potentials": {"cell_angstrom": [10.5, 10.5, 29.0], "elements": "O Si O O O Si Si Si Si O O Si O O Si O O Si O O O Si O O O O O Si Si Si O O O O O Si O Si O Si O O O Si Si O O O Si Si O O Si O Si O O O O O O Si O O Si O O O O O O Si Hf O O Hf O Hf O Hf O O Hf O Hf O O O O O Hf Hf Hf O O Hf O O O Hf O Hf O Hf O O O O Hf Hf Hf Hf O Hf O O O Hf O O O O O Hf O Hf O O O O Hf O O O O Hf O O O O O Hf O O O In O O O O Ge Ge O O In O O In O O In In In O O", "tags": "000101101000011110101101111000110100010111000001100111101000011001010111222211211122221111112221221122221111221112222112212122111112211121222211111111111111111111111", "positions_angstrom": [[9.705, 2.914, 5.187], [5.353, 4.503, 6.598], [2.316, 9.972, 5.712], [6.132, 3.572, 10.435], [0.91, 6.389, 7.527], [9.076, 6.036, 11.936], [6.73, 7.824, 13.308], [0.956, 6.766, 5.928], [1.543, 6.774, 12.93], [6.154, 0.969, 7.793], [7.594, 1.298, 5.625], [10.492, 2.656, 8.337], [0.578, 3.699, 7.242], [7.542, 8.655, 9.852], [4.813, 2.638, 10.747], [1.42, 7.43, 9.866], [1.777, 9.997, 10.209], [9.18, 1.547, 5.963], [5.477, 10.151, 9.974], [6.654, 5.392, 6.218], [1.077, 3.604, 11.655], [1.193, 8.664, 10.95], [1.204, 1.643, 8.715], [7.468, 1.713, 14.537], [7.983, 6.868, 12.826], [9.507, 0.059, 15.438], [9.057, 4.367, 11.979], [7.882, 5.614, 7.224], [3.874, 9.891, 6.248], [2.011, 6.292, 8.713], [1.654, 6.666, 14.521], [6.379, 6.218, 9.888], [5.508, 2.968, 6.081], [2.51, 5.704, 12.187], [10.183, 0.298, 5.614], [0.75, 9.684, 6.177], [4.953, 0.424, 5.545], [7.705, 7.12, 9.505], [9.308, 1.839, 7.562], [2.327, 4.488, 11.147], [9.78, 0.274, 9.607], [3.667, 3.638, 11.252], [0.666, 5.363, 5.105], [6.073, 1.426, 6.227], [3.725, 6.947, 6.41], [9.153, 5.271, 6.379], [5.13, 4.514, 8.219], [2.147, 4.945, 9.58], [10.045, 3.213, 11.311], [10.303, 4.247, 5.92], [4.221, 5.457, 5.953], [9.899, 3.301, 9.693], [0.813, 0.141, 9.079], [7.827, 0.13, 11.432], [6.311, 4.693, 9.311], [3.804, 10.355, 7.812], [9.818, 1.669, 11.83], [2.442, 7.147, 5.474], [4.506, 8.368, 6.173], [0.769, 9.697, 7.81], [0.193, 8.203, 5.711], [6.705, 9.6, 10.851], [6.177, 8.76, 12.112], [7.91, 7.113, 7.874], [4.909, 0.551, 8.762], [0.026, 6.447, 12.473], [7.689, 4.542, 8.445], [4.281, 1.873, 9.433], [3.37, 6.848, 8.007], [1.938, 8.237, 12.328], [8.925, 6.487, 10.376], [9.427, 0.196, 11.174], [0.933, 6.448, 23.457], [0.925, 2.446, 21.888], [0.933, 4.971, 22.073], [4.431, 1.194, 23.469], [2.742, 3.649, 20.171], [9.82, 4.43, 18.04], [2.683, 5.298, 23.889], [4.411, 2.386, 19.802], [6.099, 3.44, 20.382], [7.864, 4.351, 18.801], [6.18, 3.857, 22.363], [6.183, 0.046, 23.895], [0.929, 1.191, 23.468], [7.929, 10.225, 22.074], [4.164, 9.185, 15.338], [2.725, 6.436, 19.66], [4.272, 8.628, 18.009], [3.927, 3.98, 14.36], [5.726, 8.767, 16.594], [5.48, 2.141, 16.914], [7.932, 6.447, 23.459], [4.428, 7.695, 21.881], [0.931, 10.226, 22.067], [2.522, 10.057, 18.377], [2.68, 2.488, 23.843], [7.926, 2.447, 21.883], [2.119, 1.784, 15.372], [0.925, 7.502, 19.712], [6.184, 7.737, 23.836], [7.93, 1.196, 23.467], [4.432, 10.222, 22.08], [2.681, 3.856, 22.367], [2.664, 8.918, 20.18], [7.139, 8.927, 14.573], [6.062, 1.654, 18.724], [4.082, 3.167, 17.931], [6.181, 9.109, 22.364], [9.68, 9.112, 22.353], [0.225, 1.435, 16.238], [7.797, 2.488, 19.697], [9.817, 3.214, 19.905], [4.432, 6.442, 23.464], [2.675, 7.74, 23.834], [9.674, 2.492, 23.845], [7.927, 7.697, 21.874], [5.239, 5.334, 15.005], [5.366, 6.057, 18.986], [9.682, 5.302, 23.887], [4.43, 4.971, 22.074], [5.91, 6.805, 16.277], [9.682, 7.742, 23.824], [4.432, 7.615, 19.779], [4.428, 2.443, 21.884], [2.68, 9.108, 22.359], [0.06, 3.23, 14.975], [1.889, 9.921, 16.131], [4.769, 1.373, 15.082], [6.071, 8.947, 20.268], [6.952, 5.82, 17.752], [9.682, 0.048, 23.885], [6.181, 5.296, 23.887], [10.352, 6.022, 19.075], [8.718, 5.343, 16.575], [7.937, 9.187, 19.53], [2.676, 0.045, 23.888], [8.298, 0.572, 19.336], [7.931, 4.974, 22.071], [0.933, 7.696, 21.87], [6.178, 2.488, 23.838], [9.679, 3.859, 22.368], [9.785, 8.77, 20.188], [1.46, 8.267, 17.937], [1.276, 3.984, 17.457], [5.651, 2.566, 13.619], [6.771, 4.272, 14.077], [7.368, 8.0, 17.994], [3.313, 5.762, 16.35], [2.954, 0.985, 19.811], [3.319, 0.406, 15.606], [7.8, 0.086, 15.158], [3.95, 0.626, 17.296], [5.225, 1.643, 11.924], [8.487, 3.664, 15.216], [0.922, 0.914, 18.116], [6.143, 4.111, 16.588], [2.455, 7.807, 16.043], [10.23, 9.294, 11.562], [9.205, 2.557, 17.082], [1.159, 2.202, 19.759], [3.024, 4.935, 18.313], [2.04, 4.019, 15.328], [6.737, 0.064, 16.583], [5.538, 6.856, 13.751]]}, "structure_after_r2SCAN": {"cell_angstrom": [10.5, 10.5, 29.0], "elements": "O Si O O O Si Si Si Si O O Si O O Si O O Si O O O Si O O O O O Si Si Si O O O O O Si O Si O Si O O O Si Si O O O Si Si O O Si O Si O O O O O O Si O O Si O O O O O O Si Hf O O Hf O Hf O Hf O O Hf O Hf O O O O O Hf Hf Hf O O Hf O O O Hf O Hf O Hf O O O O Hf Hf Hf Hf O Hf O O O Hf O O O O O Hf O Hf O O O O Hf O O O O Hf O O O O O Hf O O O In O O O O Ge Ge O O In O O In O O In In In O O", "tags": "000101101000011110101101111000110100010111000001100111101000011001010111222211211122221111112221221122221111221112222112212122111112211121222211111111111111111111111", "positions_angstrom": [[9.705, 2.914, 5.187], [5.353, 4.503, 6.598], [2.316, 9.972, 5.712], [6.169, 3.515, 10.42], [0.91, 6.389, 7.527], [9.132, 5.937, 11.879], [6.723, 7.576, 13.263], [0.956, 6.766, 5.928], [1.57, 6.708, 12.919], [6.154, 0.969, 7.793], [7.594, 1.298, 5.625], [10.492, 2.656, 8.337], [0.578, 3.699, 7.242], [7.562, 8.58, 9.92], [4.85, 2.603, 10.77], [1.425, 7.412, 9.864], [1.771, 9.982, 10.219], [9.18, 1.547, 5.963], [5.501, 10.1, 9.953], [6.654, 5.392, 6.218], [1.135, 3.504, 11.603], [1.201, 8.634, 10.956], [1.204, 1.643, 8.715], [7.578, 1.262, 14.712], [7.984, 6.699, 12.723], [9.678, -0.45, 15.453], [9.129, 4.286, 11.977], [7.882, 5.614, 7.224], [3.874, 9.891, 6.248], [2.011, 6.292, 8.713], [1.693, 6.519, 14.488], [6.401, 6.176, 9.91], [5.508, 2.968, 6.081], [2.528, 5.663, 12.133], [10.183, 0.298, 5.614], [0.75, 9.684, 6.177], [4.953, 0.424, 5.545], [7.734, 7.064, 9.51], [9.308, 1.839, 7.562], [2.36, 4.441, 11.109], [9.771, 0.244, 9.61], [3.717, 3.624, 11.243], [0.666, 5.363, 5.105], [6.073, 1.426, 6.227], [3.725, 6.947, 6.41], [9.153, 5.271, 6.379], [5.13, 4.514, 8.219], [2.149, 4.924, 9.554], [10.088, 3.141, 11.292], [10.303, 4.247, 5.92], [4.221, 5.457, 5.953], [9.893, 3.282, 9.689], [0.811, 0.134, 9.086], [7.814, 0.038, 11.478], [6.314, 4.66, 9.315], [3.804, 10.355, 7.812], [9.809, 1.613, 11.819], [2.442, 7.147, 5.474], [4.506, 8.368, 6.173], [0.769, 9.697, 7.81], [0.193, 8.203, 5.711], [6.678, 9.511, 10.888], [6.156, 8.622, 12.146], [7.91, 7.113, 7.874], [4.909, 0.551, 8.762], [0.049, 6.406, 12.445], [7.689, 4.542, 8.445], [4.286, 1.853, 9.454], [3.37, 6.848, 8.007], [1.945, 8.188, 12.329], [8.978, 6.393, 10.32], [9.41, 0.136, 11.173], [1.226, 5.679, 23.543], [1.218, 1.677, 21.974], [1.226, 4.202, 22.159], [4.724, 0.425, 23.555], [3.028, 2.962, 20.25], [10.075, 3.795, 18.104], [2.976, 4.528, 23.975], [4.691, 1.732, 19.857], [6.389, 2.743, 20.462], [8.105, 3.717, 18.835], [6.474, 3.088, 22.449], [6.476, -0.724, 23.981], [1.223, 0.422, 23.554], [8.222, 9.455, 22.16], [4.386, 8.621, 15.434], [2.991, 5.758, 19.698], [4.538, 8.037, 18.108], [4.12, 3.502, 14.366], [5.961, 8.197, 16.684], [5.749, 1.568, 16.926], [8.225, 5.678, 23.545], [4.721, 6.926, 21.967], [1.224, 9.457, 22.153], [2.807, 9.432, 18.453], [2.973, 1.718, 23.929], [8.22, 1.678, 21.969], [2.343, 1.203, 15.453], [1.21, 6.828, 19.791], [6.477, 6.968, 23.922], [8.224, 0.426, 23.553], [4.725, 9.453, 22.166], [2.974, 3.086, 22.453], [2.954, 8.226, 20.269], [7.245, 8.546, 14.561], [6.333, 1.066, 18.725], [4.351, 2.566, 17.988], [6.474, 8.34, 22.45], [9.973, 8.342, 22.439], [0.459, 0.833, 16.328], [8.073, 1.824, 19.753], [10.078, 2.56, 19.99], [4.725, 5.673, 23.55], [2.968, 6.971, 23.92], [9.967, 1.722, 23.931], [8.22, 6.928, 21.96], [5.438, 4.914, 14.952], [5.574, 5.409, 18.968], [9.975, 4.533, 23.973], [4.724, 4.202, 22.16], [6.183, 6.248, 16.283], [9.975, 6.973, 23.91], [4.69, 6.954, 19.856], [4.721, 1.674, 21.97], [2.973, 8.339, 22.445], [0.254, 2.633, 15.04], [2.105, 9.374, 16.242], [4.96, 0.835, 15.111], [6.356, 8.199, 20.358], [7.181, 5.171, 17.772], [9.976, -0.722, 23.971], [6.475, 4.526, 23.973], [10.633, 5.355, 19.155], [8.992, 4.742, 16.642], [8.215, 8.486, 19.63], [2.97, -0.724, 23.974], [8.501, -0.122, 19.449], [8.224, 4.205, 22.158], [1.227, 6.927, 21.956], [6.471, 1.719, 23.924], [9.972, 3.09, 22.454], [10.066, 8.067, 20.276], [1.706, 7.66, 18.03], [1.534, 3.382, 17.469], [5.787, 2.125, 13.691], [6.97, 3.839, 14.094], [7.612, 7.384, 18.044], [3.492, 5.237, 16.309], [3.258, 0.304, 19.885], [3.55, -0.175, 15.673], [7.971, -0.398, 15.224], [4.207, 0.044, 17.35], [5.25, 1.539, 11.887], [8.694, 3.14, 15.252], [1.182, 0.306, 18.206], [6.348, 3.565, 16.578], [2.63, 7.259, 16.11], [10.234, 9.251, 11.558], [9.451, 1.925, 17.185], [1.442, 1.553, 19.853], [3.304, 4.319, 18.301], [2.264, 3.368, 15.36], [6.95, -0.493, 16.663], [5.615, 6.512, 13.736]]}, "run_times": ["melt and quench of 2 cells with the learned potential PET-MAD, 64 runs (165 atoms): 2,403 to 6,592 s each on 4 vCPUs (AMD EPYC, Intel Xeon).", "r²SCAN relaxation, 128 runs (165 atoms): 144 to 1,420 s each on 16 vCPUs (AMD EPYC, Intel Xeon).", "HSE06 single point, 4 runs (165 atoms): 436 to 690 s each on 16 vCPUs (AMD EPYC, Intel Xeon)."]}